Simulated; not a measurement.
{"formula": "K4UNb3O12", "space_group": "Im-3m", "property": "band gap", "method": {"name": "HSE06, without phonons or spin–orbit coupling", "program": "dft", "known_error": "We have no test on such magnets, and in our tests on four magnetic dioxides of actinides HSE06 missed the measured gap by 0.3 eV on average."}, "notes": ["Spin–orbit coupling, which is left out, splits a partly filled f shell, and may change this gap markedly.", "The remaining notes are on the crystal's structure and ground state.", "The ground state's moments on uranium are the spins alone, without the orbital moments that spin–orbit coupling brings. The real moments on uranium, and their order, may be quite different, or they may vanish.", "r²SCAN+U can choose the wrong magnetic order, or give one to a crystal that really has none."], "caution": "The crystal's structure or ground state is in some doubt; see the notes after the results.", "values": {"band_gap_eV": 2.7, "gap_type": null, "least_direct_gap_eV": null, "band_gap_with_spin_orbit_eV": null, "sizes_of_the_largest_moments_within_atomic_spheres_μB": {"U": 0.87}}, "structure": {"cell": {"a": 8.155}, "sites": [["K", "8c", 0.25, 0.25, 0.25], ["U", "2a", 0, 0, 0], ["Nb", "6b", 0, 0.5, 0.5], ["O", "12d", 0.25, 0, 0.5], ["O", "12e", 0.2604, 0, 0]], "relaxed_in": "r²SCAN+U (U = 1 eV on uranium)", "starting_structure": "a calculated one from the Alexandria database"}, "ground_state": {"method": "r²SCAN+U", "program": "dft", "energy_above_hull_meV_per_atom": 33, "band_gap_eV": 1.66, "band_gap_with_spin_orbit_eV": 1.46, "magnetic_order": "antiferromagnetic"}, "notes_on_the_results": {"notes": ["Whether the gap is direct is left open, since the calculated cell, of 40 atoms, is nearly 8 copies of a smaller one, whose bands it folds together.", "HSE06 with spin–orbit coupling isn't set up here for magnets. The change that the coupling makes in r²SCAN+U would leave a gap of 2.50 eV, but what it does to this partly filled shell there needn't hold in HSE06.", "The remaining notes are on the crystal's structure and ground state.", "The spins lie 7.1 Å or more apart and hardly couple, so they would be paramagnetic at all but the lowest temperatures.", "The ground state's band edges weren't searched for again with spin–orbit coupling, so its gap with that may be too wide."]}, "run_times": {"this_property": ["HSE06 single point with band energies, 3 runs (40 atoms, 18 k-points, spin-polarised): from 6.4 min (bands at 1 k-point) to 8.4 min (bands at 4 k-points) on 32 vCPUs (Intel Xeon), summing to 21 min.", "PBEsol+U single point, 2 runs (40 atoms, 4 k-points, spin-polarised): 22 to 25 s each on 4 vCPUs (Intel Xeon).", "PBEsol+U search for the lowest filling of the orbitals (40 atoms, 4 k-points, spin-polarised, light settings): 62 s on 4 vCPUs (Intel Xeon).", "Together these used 12 vCPU-hours."]}}